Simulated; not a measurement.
{"series": "Loss of Et from MH3Et as a radical, in the gas", "what_changes": "the central atom, M", "about": "These values are gathered from the members' own records, and the series may have further members that aren't given here. A pair of members is compared in the methods that have both. The methods disagree on it if two put it in opposite orders, each by more than any stated margin, and it's otherwise too close to tell if one is within that margin. Signs are counted likewise. A percentage is null where the mean size is within the margin. Agreement between methods doesn't show that they're right.", "quantities": [{"quantity": "the reaction's enthalpy at 298 K, in kJ/mol", "methods_and_checks": ["Single points, in Gaussian bases, on PBE0-D3(BJ) structures, with shared vibrational and spin–orbit terms. CCSD(T) is in a triple-zeta basis, with MP2's correction to quadruple zeta. A member may never have been made. The check that follows covers only the members that are marked as within it. On 36 measured main-group bond enthalpies (nearly all to H, halogens or alkyls, and none of them to Ga or In), ωB97M-V is off by a mean of 10 kJ/mol (3.1%), and passes the marks that were set beforehand."], "members": [{"member": "SiH3Et", "note": "It's within the check.", "ωB97M-V": 357.7, "PBE0-D3(BJ)": 338.1, "r²SCAN-D4": 320.1, "ωB97M(2)": 359.1, "CCSD(T)": 350.8}, {"member": "GeH3Et", "note": "It's within the check.", "ωB97M-V": 308.0, "PBE0-D3(BJ)": 300.5, "r²SCAN-D4": 283.3, "ωB97M(2)": 317.4, "CCSD(T)": 313.9}, {"member": "SnH3Et", "note": "It's within the check.", "ωB97M-V": 267.8, "PBE0-D3(BJ)": 258.9, "r²SCAN-D4": 240.7, "ωB97M(2)": 274.8, "CCSD(T)": 271.9}], "agreement": {"margin": 4.0, "all methods": {"on_each_member's_sign": {"agree": 3, "disagree": 0}, "on_each_pair's_order": {"agree": 3, "disagree": 0}}, "PBE0-D3(BJ) against ωB97M-V": {"on_each_member's_sign": {"agree": 3, "disagree": 0}, "on_each_pair's_order": {"agree": 3, "disagree": 0}, "mean_difference": -12.0, "mean_absolute_difference_as_percent_of_the_mean_size": 3.9, "mean_absolute_difference_in_changes_between_members_as_percent_of_their_mean_size": 13.5}, "r²SCAN-D4 against ωB97M-V": {"on_each_member's_sign": {"agree": 3, "disagree": 0}, "on_each_pair's_order": {"agree": 3, "disagree": 0}, "mean_difference": -29.8, "mean_absolute_difference_as_percent_of_the_mean_size": 9.6, "mean_absolute_difference_in_changes_between_members_as_percent_of_their_mean_size": 14.3}, "ωB97M(2) against ωB97M-V": {"on_each_member's_sign": {"agree": 3, "disagree": 0}, "on_each_pair's_order": {"agree": 3, "disagree": 0}, "mean_difference": 5.93, "mean_absolute_difference_as_percent_of_the_mean_size": 1.9, "mean_absolute_difference_in_changes_between_members_as_percent_of_their_mean_size": 8.9}, "CCSD(T) against ωB97M-V": {"on_each_member's_sign": {"agree": 3, "disagree": 0}, "on_each_pair's_order": {"agree": 3, "disagree": 0}, "mean_difference": 1.03, "mean_absolute_difference_as_percent_of_the_mean_size": 1.8, "mean_absolute_difference_in_changes_between_members_as_percent_of_their_mean_size": 14.2}}}, {"quantity": "the length of the bond that breaks, in Å", "methods_and_checks": ["Relaxed in PBE0-D3(BJ), in the DFT code. On 33 measured gas-phase bond lengths, PBE0-D3(BJ) is off by a mean of 0.009 Å (0.5%), and passes the marks that were set beforehand."], "members": [{"member": "SiH3Et", "PBE0-D3(BJ)": 1.876}, {"member": "GeH3Et", "PBE0-D3(BJ)": 1.953}, {"member": "SnH3Et", "PBE0-D3(BJ)": 2.151}]}]}